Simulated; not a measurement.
{"formula": "ScPd2Al", "space_group": "P6_3/mmc", "property": "orbital make-up of the electronic states", "method": {"name": "r²SCAN, with Löwdin's projections of the states", "program": "our DFT code", "known_error": "In our tests on 61 crystals, our DFT code and VASP agreed within 0.05 eV on a centre and 1 point on a share nine times in ten, but another choice of orbitals often changes a share by 10 to 60% of itself, and typically moves a centre by 0.1 eV, or by 0.3 for an early metal's d and 0.7 for a metal's p."}, "notes": ["Our DFT code projects the states on free atoms' orbitals, made orthogonal by Löwdin's method, and our own script averages over energy, so counts and shares are approximate.", "A shell's centre is the mean energy of the middle 80% of its filled states, over all its element's atoms, and its marks are the means around their 10% and 90% points. Its count includes its share of the bonds, so a formally empty shell has one too.", "Energies are from the Fermi level, and states are counted down to −12 eV, or −17 for Sc 3d and Al 3p. A shell may have gaps between its marks, so its centre is a mean and needn't be a level. Weight in a distant band can pull a mark far out, and the centre too.", "Densities of states are of both spins, and are converged to about 5%, except beside narrow peaks and in dips. Those at the Fermi level are averaged over about 0.1 eV, so beside a steep edge they take in its tail.", "The rest of the states lies in shells that aren't named, such as most elements' outer s, or in no orbital, as between the atoms. Most metals' empty p shells aren't projected on, so their neighbours' counts and shares take in part of that weight.", "The d shell of Sc is wide enough to take in part of the neighbours' states, so its weight in the filled states and at the Fermi level can be too high."], "values": {"filled_shells": {"Sc 3d": {"electrons_per_atom": 1.7, "centre_eV": -2.23, "lower_mark_eV": -5.2, "upper_mark_eV": -0.2}, "Pd 4d": {"electrons_per_atom": 9.3, "centre_eV": -3.64, "lower_mark_eV": -5.0, "upper_mark_eV": -2.2}, "Al 3p": {"electrons_per_atom": 2.2, "centre_eV": -3.11, "lower_mark_eV": -5.5, "upper_mark_eV": -0.3}}, "states_at_the_fermi_level_per_eV_per_atom": 0.68, "mean_states_per_eV_per_atom_in_ranges_from_the_fermi_level": {"−1.5 to 0 eV": 0.45, "−0.3 to 0 eV": 0.57, "0 to 0.3 eV": 0.67, "0 to 1.5 eV": 0.54}, "shares_at_the_fermi_level_percent": {"Sc 3d": 35, "Al 3p": 34, "Pd 4d": 12, "the rest": 18}, "states_at_the_fermi_level_per_eV_per_atom_of_its_element": {"Sc 3d": 0.96, "Pd 4d": 0.16, "Al 3p": 0.93}}, "structure": {"cell": {"a": 4.262, "c": 8.634}, "sites": [["Sc", "2c", "1/3", "2/3", 0.25], ["Pd", "4f", "1/3", "2/3", 0.585], ["Al", "2a", 0, 0, 0]], "relaxed_in": "r²SCAN", "starting_structure": "a calculated one from the Alexandria database"}, "ground_state": {"method": "r²SCAN", "program": "our DFT code", "energy_above_hull_meV_per_atom": 41, "magnetic_order": "none"}, "notes_on_the_results": {"notes": ["Within 1.5 eV of the Fermi level the density of states, per eV and atom and averaged over about 0.1 eV, is highest (0.77) at +1.15 eV. Within 1.5 eV of the Fermi level it is lowest (0.24) at +0.70 eV.", "The remaining notes are on the crystal's structure and ground state.", "The crystal lies 41 meV per atom above another structure of this formula, one from the Materials Project in space group Fm-3m."]}, "run_times": {"this_property": ["Our DFT code, r²SCAN single point with density of states (8 atoms, 400 k-points, 2,592-point k-mesh for the density of states): 36 s on 4 vCPUs (Intel Xeon)."]}}